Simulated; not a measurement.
{"formula": "C7H7CuINO2", "space_group": "P2_1/c", "property": "electric field gradients and quadrupole couplings", "method": {"name": "r²SCAN+rVV10", "program": "dft", "known_error": "In our tests on 74 crystals, 83 quadrupole couplings of various elements lay typically 10% from the measured ones, and within 25% four times in five, though small ones can be far off."}, "notes": ["The gradients are for atoms at rest. Vzz is the tensor's principal value of largest size. A coupling is the size of eQVzz/h, for the isotope's tabulated quadrupole moment Q (Stone, IAEA, INDC(NDS)-0833, 2021). A site's number counts its element's sites in the structure's order.", "Spin–orbit coupling is left out, which can move the gradients at and beside I. In our tests it moved some heavy elements' by next to nothing, and Bi's in Bi₂Se₃ by over half.", "Our tests had no ²H, and no ¹⁴N in a molecule. Where water or a CH₃, NH₃ or NH₄ group turns, a measured coupling is an average, and can be far smaller.", "The remaining notes are on the crystal's structure and ground state.", "r²SCAN binds monovalent Cu in halides too weakly against divalent Cu and the metal, by 0.3 to 0.5 eV for each Cu atom in our tests against measurement. So it makes the real CuCl, CuBr and CuI unstable, and halides with less Cu too stable.", "r²SCAN+rVV10 puts Cu's and Ag's filled d levels too high, so such a compound's gap is typically 0.6 to 1.1 eV too narrow, and can close."], "caution": "Some of these results are doubtful; see the notes after them.", "values": {"sites": {"N": {"Vzz_1e21_V_per_m2": -6.5, "asymmetry": 0.09, "isotope": "14N", "quadrupole_coupling_size_MHz": 3.21, "highest_NQR_line_MHz": 2.48}, "H1": {"Vzz_1e21_V_per_m2": 2.75, "asymmetry": 0.07, "isotope": "2H", "quadrupole_coupling_size_MHz": 0.19, "highest_NQR_line_MHz": 0.146}, "H2": {"Vzz_1e21_V_per_m2": 2.73, "asymmetry": 0.04, "isotope": "2H", "quadrupole_coupling_size_MHz": 0.189, "highest_NQR_line_MHz": 0.143}, "H3": {"Vzz_1e21_V_per_m2": 2.83, "asymmetry": 0.07, "isotope": "2H", "quadrupole_coupling_size_MHz": 0.196, "highest_NQR_line_MHz": 0.15}, "H4": {"Vzz_1e21_V_per_m2": 2.78, "asymmetry": 0.03, "isotope": "2H", "quadrupole_coupling_size_MHz": 0.192, "highest_NQR_line_MHz": 0.146}, "H5": {"Vzz_1e21_V_per_m2": 2.81, "asymmetry": 0.04, "isotope": "2H", "quadrupole_coupling_size_MHz": 0.194, "highest_NQR_line_MHz": 0.147}, "H6": {"Vzz_1e21_V_per_m2": 2.2, "asymmetry": 0.17, "isotope": "2H", "quadrupole_coupling_size_MHz": 0.152, "highest_NQR_line_MHz": 0.121}, "H7": {"Vzz_1e21_V_per_m2": 2.82, "asymmetry": 0.03, "isotope": "2H", "quadrupole_coupling_size_MHz": 0.195, "highest_NQR_line_MHz": 0.147}, "Cu": {"Vzz_1e21_V_per_m2": -5.62, "asymmetry": 0.16, "Vzz_axis": "towards a neighbouring N", "isotope": "63Cu", "quadrupole_coupling_size_MHz": 29.9, "highest_NQR_line_MHz": 15.0}, "C1": {"Vzz_1e21_V_per_m2": 3.3, "asymmetry": 0.74}, "C2": {"Vzz_1e21_V_per_m2": 3.41, "asymmetry": 0.74}, "C3": {"Vzz_1e21_V_per_m2": 0.83, "asymmetry": 0.35}, "C4": {"Vzz_1e21_V_per_m2": 2.81, "asymmetry": 0.14}, "C5": {"Vzz_1e21_V_per_m2": 1.84, "asymmetry": 0.83}, "C6": {"Vzz_1e21_V_per_m2": 4.15, "asymmetry": 0.11}, "C7": {"Vzz_1e21_V_per_m2": 3.69, "asymmetry": 0.8}, "O1": {"Vzz_1e21_V_per_m2": 12.3, "asymmetry": 0.17, "isotope": "17O", "quadrupole_coupling_size_MHz": 7.63, "highest_NQR_line_MHz": 2.28}, "O2": {"Vzz_1e21_V_per_m2": -13.0, "asymmetry": 0.41, "isotope": "17O", "quadrupole_coupling_size_MHz": 8.04, "highest_NQR_line_MHz": 2.34}, "I": {"Vzz_1e21_V_per_m2": 18.2, "asymmetry": 0.97, "isotope": "127I", "quadrupole_coupling_size_MHz": 303, "highest_NQR_line_MHz": 80.6}}}, "structure": {"cell": {"a": 4.029, "b": 13.559, "c": 15.561, "beta": 88.7}, "sites": [["N", "4e", 0.0357, 0.1507, 0.3696], ["H", "4e", 0.0274, 0.7239, 0.015], ["H", "4e", 0.0472, 0.5061, 0.267], ["H", "4e", 0.225, 0.7269, 0.3235], ["H", "4e", 0.3576, 0.0437, 0.257], ["H", "4e", 0.1587, 0.0915, 0.1644], ["H", "4e", 0.3397, 0.5481, 0.4553], ["H", "4e", 0.4502, 0.6352, 0.7338], ["Cu", "4e", 0.1644, 0.0289, 0.432], ["C", "4e", 0.0137, 0.652, 0.2163], ["C", "4e", 0.0769, 0.7268, 0.0831], ["C", "4e", 0.1228, 0.0692, 0.2313], ["C", "4e", 0.1888, 0.7284, 0.2547], ["C", "4e", 0.25, 0.6947, 0.6176], ["C", "4e", 0.3118, 0.6949, 0.7053], ["C", "4e", 0.3662, 0.6115, 0.5641], ["O", "4e", 0.2566, 0.6101, 0.4853], ["O", "4e", 0.4485, 0.0478, 0.9067], ["I", "4e", 0.3343, 0.0919, 0.5907]], "relaxed_in": "r²SCAN+rVV10", "starting_structure": "a measured one from the Crystallography Open Database"}, "ground_state": {"method": "r²SCAN+rVV10", "program": "dft", "energy_above_hull_meV_per_atom": 176, "magnetic_order": "none"}, "notes_on_the_results": {"notes": ["By Löwdin's projections, Cu's d orbitals hold 9.84 electrons, and dxy + dx²−y² − (dxz + dyz)/2 − dz² is +0.04, with z along the axis of Vzz. These counts move charge from anions to cations, so they compare only between sites with like neighbours, and to about 0.03 electron. A positive imbalance makes Vzz more positive, but uneven p orbitals, which aren't counted, often outweigh it.", "Where the asymmetry is near 1, Vzz's sign and axis say little.", "The remaining notes are on the crystal's structure and ground state.", "Its volume ends 6% smaller than in the measured structure from which it began. The calculation leaves out thermal and zero-point expansion."]}, "run_times": {"this_property": ["r²SCAN+rVV10 single point with electric field gradients (76 atoms, 48 k-points): 50 s on 16 vCPUs (AMD EPYC).", "r²SCAN+rVV10 single point (76 atoms, 48 k-points): 83 s on 16 vCPUs (AMD EPYC).", "Together these used 35 vCPU-minutes."]}}